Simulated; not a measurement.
{"formula": "MoN2", "space_group": "P6_3/mmc", "property": "point defect", "of": {"defect": "P on N's site"}, "method": {"name": "HSE06 supercell at one k-point, with the atoms held where r²SCAN left them after a search in PBEsol, and corrected for its size", "program": "VASP 6.6.1, with our DFT code for the band gap and the permittivities, and pydefect 0.10.1 for the correction"}, "notes": ["Charges from +2 to −2 were calculated, in a supercell of 72 atoms whose images lie 9.7 Å apart. There, at one mean-value k-point, away from Γ, VASP relaxed twelve defect structures with PBEsol, and then, with r²SCAN, the best at each charge that the defect held. A relaxation stops, often at its first step in the second functional, once it is predicted to gain under 4 meV more in the first or 8 meV in the second, and that gain is counted. One that runs out of steps may have up to 50 meV left. The size correction (after Kumagai and Oba) uses a static permittivity of 13.0 to 17.4 by axis.", "VASP then ran HSE06 on one of the defect's structures and on the perfect cell, with the atoms held. Those are the states that were stable in r²SCAN or might become so, and the hybrid hasn't tested any other charge. The valence-band top is the perfect cell's highest level, moved by r²SCAN's step from its k-point to the true top, and the gap of 1.6 eV is HSE06's by our DFT code.", "An electron that might trap itself beside it wasn't sought. Only the nearest neighbours are listed, so longer bonds may be left out.", "The remaining notes are on the crystal's structure and ground state.", "The gap in r²SCAN is typically 20 to 30% too narrow, by our tests."], "values": {"host_band_gap_eV": 1.58, "stable_charges": [0], "transition_levels": []}, "structure": {"cell": {"a": 2.912, "c": 7.715}, "sites": [["Mo", "2c", "1/3", "2/3", 0.25], ["N", "4e", 0, 0, 0.0893]], "relaxed_in": "r²SCAN", "starting_structure": "a calculated one from the Open Quantum Materials Database"}, "ground_state": {"method": "r²SCAN", "program": "our DFT code", "energy_above_hull_meV_per_atom": 32, "magnetic_order": "none"}, "notes_on_the_results": {"notes": ["The defect is neutral at every Fermi level, with no level found in the gap. No positive state was found to be stable in the gap. No negative state was found to be stable in the gap.", "Counting from the valence-band top, the study from r²SCAN's energies, in the same gap, has no level in the gap.", "At a charge of 0, it has 1 N at 1.57 Å, where N had 1 N at 1.38 Å."], "on_the_method": {"known_error": "This sort of defect wasn't checked systematically, but donors' levels deeper than 0.1 eV were 0.3 eV from measured ones on average, and anion vacancies' 0.5 eV."}}, "run_times": {"this_property": ["Our DFT code, r²SCAN single point (6 atoms, 192 k-points): 5 s on 4 vCPUs (AMD EPYC).", "Our DFT code, HSE06 single point (6 atoms, 324 k-points): 10 s on 16 vCPUs (AMD EPYC).", "Our DFT code, r²SCAN single point with band energies (6 atoms, 400 k-points, bands at 4 k-points): 5 s on 4 vCPUs (AMD EPYC).", "Our DFT code, r²SCAN DFPT Γ-point phonons, permittivity and Born charges with their ground state (6 atoms, 484 k-points, further k-points of its own for the field's response): 13 s on 16 vCPUs (AMD EPYC).", "pydefect, finite-size charge corrections, 10 runs: 2 s each on 4 vCPUs (Intel Xeon), summing to 20 s.", "Its runs, timed or not, include those on the perfect crystal, and the semilocal search for the defect's structures."]}}